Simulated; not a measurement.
{"formula": "Sr2PtAs2", "space_group": "C2/m", "property": "band gap", "method": {"name": "HSE06, without phonons or spin–orbit coupling, but for the values that name the coupling", "program": "dft", "known_error": "In our tests HSE06 closed several narrow gaps, of up to 0.3 eV, and an optical one of 0.75 eV. A zero can also be false where the real crystal has a lower symmetry."}, "values": {"band_gap_eV": 0.0, "band_gap_with_spin_orbit_eV": 0.0}, "structure": {"cell": {"a": 11.553, "b": 4.211, "c": 11.179, "beta": 110.49}, "sites": [["Sr", "4i", 0.0831, 0, 0.3991], ["Sr", "4i", 0.3046, 0, 0.8574], ["Pt", "4i", 0.4265, 0, 0.1827], ["As", "4i", 0.0465, 0, 0.914], ["As", "4i", 0.3405, 0, 0.3571]], "relaxed_in": "r²SCAN+rVV10", "starting_structure": "a calculated one from the Alexandria database"}, "ground_state": {"method": "r²SCAN+rVV10", "program": "dft", "energy_above_hull_meV_per_atom": 44, "band_gap_eV": 0.0, "band_gap_with_spin_orbit_eV": 0.0, "magnetic_order": "none"}, "notes_on_the_results": {"notes": ["When HSE06 is made self-consistent with spin–orbit coupling, there is still no gap."]}, "run_times": {"this_property": ["HSE06 single point with band energies (10 atoms, 100 k-points, bands at 9 k-points): 51 s on 16 vCPUs (AMD EPYC).", "r²SCAN+SOC single point with band energies (10 atoms, 135 k-points, with a search for the band edges over many further k-points): 23 s on 16 vCPUs (AMD EPYC).", "HSE06+SOC single point with band energies (10 atoms, 100 k-points, bands at 4 k-points): 4.3 min on 32 vCPUs (AMD EPYC).", "r²SCAN single point (10 atoms, 40 k-points): 7 s on 4 vCPUs (AMD EPYC).", "r²SCAN single point (10 atoms, 400 k-points): 13 s on 16 vCPUs (AMD EPYC).", "r²SCAN single point with band energies (10 atoms, 180 k-points, bands at 253 k-points): 22 s on 16 vCPUs (AMD EPYC).", "Together these used 2.8 vCPU-hours."]}}